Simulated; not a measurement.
{"formula": "RbCdBr2F", "space_group": "P2_1/m", "property": "band gap", "method": {"name": "HSE06, without phonons or spin–orbit coupling, but for the values that name the coupling", "program": "dft"}, "notes": ["HSE06's band edges were sought on its k-mesh, at points where the ground state's bands lie at or near their edges, and where its own levels pointed to a narrower gap. So a place that symmetry doesn't fix is usually taken from those bands, and is only rough.", "Coordinates of k are in the reciprocal axes of the conventional cell."], "values": {"band_gap_eV": 4.21, "gap_type": "indirect", "valence_top_at": "near k = (0, 0.2, 0)", "conduction_bottom_at": "Γ", "least_direct_gap_eV": 4.37, "least_direct_gap_at": "Γ", "band_gap_with_spin_orbit_eV": 4.17}, "structure": {"cell": {"a": 7.759, "b": 4.202, "c": 8.624, "beta": 104.94}, "sites": [["Rb", "2e", 0.1314, 0.25, 0.3464], ["Cd", "2e", 0.351, 0.25, 0.8161], ["Br", "2e", 0.5874, 0.25, 0.3669], ["Br", "2e", 0.716, 0.25, -0.0228], ["F", "2e", 0.081, 0.25, 0.6748]], "relaxed_in": "r²SCAN+rVV10", "starting_structure": "a calculated one from the Alexandria database"}, "ground_state": {"method": "r²SCAN+rVV10", "program": "dft", "energy_above_hull_meV_per_atom": 41, "band_gap_eV": 3.55, "magnetic_order": "none"}, "notes_on_the_results": {"notes": ["At their nearest, the two edges' k-points lie 0.30 Å⁻¹ apart.", "The gap with spin–orbit coupling is HSE06's, less the 0.04 eV that the coupling takes from the gap in r²SCAN on this structure."], "on_the_method": {"known_error": "In our tests on ten ionic halides to which it gave 4 to 6 eV, HSE06 was 1.1 to 2.6 eV narrower than the measured band gap."}}, "run_times": {"this_property": ["HSE06 single point with band energies (10 atoms, 30 k-points, bands at 7 k-points): 30 s on 16 vCPUs (Intel Xeon).", "r²SCAN single point, 2 runs (10 atoms): 14 s (36 k-points) and 14 s (144 k-points) on 4 vCPUs (Intel Xeon).", "r²SCAN single point with band energies (10 atoms, 36 k-points, bands at 97 k-points): 18 s on 16 vCPUs (Intel Xeon).", "r²SCAN single point with band energies (10 atoms, 36 k-points, bands at 28 k-points): 10 s on 4 vCPUs (Intel Xeon).", "r²SCAN+SOC single point with band energies (10 atoms, 36 k-points, with a search for the band edges over many further k-points): 6 s on 16 vCPUs (AMD EPYC).", "Together these used 17 vCPU-minutes.", "Of these, the runs added for a study of the band edges with spin–orbit coupling (methods run: r²SCAN, r²SCAN+SOC) used 8.9 vCPU-minutes.", "A calculation may also rest on runs that weren't added for it."]}}